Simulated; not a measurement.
{"formula": "Zr5Si4", "space_group": "P4_12_12", "property": "surface energy and work function", "of": {"face": "(1 0 1)", "termination": "2 Si, with Zr at 0.31 Å beneath it as cut"}, "method": {"name": "r²SCAN on a slab", "program": "dft", "known_error": "In our r²SCAN tests, work functions were 0.2 eV too low on average and up to 0.7 (37 faces of 16 crystals), and five elements' mean surface energies within 21% of measurement; compounds' are untested."}, "notes": ["The surface stress is rough: in our test on one face of a metal, it went from 0.8 to 1.9 N/m with the mesh and the thickness.", "The cut parts a slightly buckled plane of atoms, and a face that ends in the whole plane can have very different values.", "The cut breaks 26.3 Zr–Si (2.64 to 3.16 Å), 20.7 Zr–Zr (3.07 to 3.75 Å) and 1.9 Si–Si (2.49 Å) bonds per nm², for the two new faces together.", "The slab is bare and stoichiometric. A learned potential (PET-OMat) chose its cut and starting positions, from which r²SCAN relaxed it. A reconstruction may have been missed, and no other thickness was tried."], "values": {"surface_energy_J_per_m2": 1.89, "work_function_eV": 4.37, "tensile_surface_stress_averaged_over_directions_N_per_m": 1.3, "outer_atoms_move_out_from_slab_middle_A": {"Si": {"least": -0.14, "greatest": -0.02}}}, "structure": {"cell": {"a": 7.14, "c": 13.063}, "sites": [["Zr", "4a", 0.1758, 0.1758, 0], ["Zr", "8b", 0.0009, 0.6485, 0.714], ["Zr", "8b", 0.0012, 0.855, 0.1233], ["Si", "8b", 0.052, 0.3, 0.8116], ["Si", "8b", 0.1479, 0.7951, 0.9279]], "relaxed_in": "r²SCAN", "starting_structure": "a calculated one from the Materials Project", "slab": {"atoms": 72, "thickness_A": 12.5, "surface_cell": {"a": 7.14, "b": 14.89, "gamma": 90.0}}}, "ground_state": {"method": "r²SCAN", "program": "dft", "energy_above_hull_meV_per_atom": 0, "magnetic_order": "none"}, "run_times": {"this_property": ["The learned potential PET-OMat, first guess at the structure, which DFT may not use (36 atoms): 9 s on 4 vCPUs (Intel Xeon).", "The learned potential PET-OMat, screening and relaxations of candidate slabs, 5 runs: from 57 s (at most 112 atoms, 1 face) to 4.0 min (at most 200 atoms, 5 faces) on 16 vCPUs (AMD EPYC), summing to 11 min.", "r²SCAN relaxation in a fixed cell (72 atoms, 18 k-points, cell with vacuum, 5 steps): 7 s on one H100 GPU.", "r²SCAN relaxation in a fixed cell, 3 runs (cell with vacuum, 5 steps): from 65 s (36 atoms, 36 k-points) to 2.3 min (72 atoms, 18 k-points) on 16 vCPUs (AMD EPYC), summing to 5.3 min.", "r²SCAN single point, 5 runs: from 61 s (36 atoms, 64 k-points, cell with vacuum) to 2.6 min (72 atoms, 32 k-points, cell with vacuum) on 16 vCPUs (AMD EPYC), summing to 10 min.", "r²SCAN single point, 3 runs (36 atoms): from 2.6 min (320 k-points) to 6.7 min (352 k-points) on 4 vCPUs, summing to 13 min.", "Together these used 7.9 vCPU-hours and 7 s of an H100.", "These runs were for 4 cuts of its faces together."]}}